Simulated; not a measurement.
{"formula": "BaMgO2", "space_group": "P4/nmm", "property": "Seebeck coefficient against doping and temperature", "of": {"carriers": "electrons"}, "method": {"name": "Boltzmann equation at a constant relaxation time, on r²SCAN's bands with spin–orbit coupling", "program": "The DFT code and BoltzTraP2 26.3.1"}, "notes": ["BoltzTraP2 interpolated the bands from 266 k-points that symmetry leaves distinct, and misses further points near the edges by about 2 meV.", "Each mass is that of one parabolic band with as many electrons and the same conductivity or Seebeck coefficient.", "The values without an axis are for grains of all orientations side by side.", "While one sign of carrier conducts, the coefficient depends on how the relaxation time changes with energy, and not on its length. The second set of values has scattering in proportion to the density of states, which in doped crystals missed measurements by more, nearly always falling short, and sometimes had the wrong sign.", "The highest power factor is sought among the dopings of 10¹⁷ to 10²¹ per cm³ that give the coefficient the carriers' own sign, and leave the Fermi level within 0.5 eV of the gap.", "Doping only moves the Fermi level in the static crystal's bands, which is crude at 10²¹ per cm³. Phonon drag and polarons are left out, and whether the crystal can be so doped or so heated isn't calculated.", "The remaining notes are on the crystal's structure and ground state.", "The gap in r²SCAN is typically 20 to 30% too narrow, by our tests."], "caution": "Some of these results are doubtful; see the notes after them.", "values": {"net_doping_per_cm3": [1e+18, 1e+19, 1e+20, 1e+21], "seebeck_coefficient_microvolt_per_K": {"300 K": [-420, -228, -77, null], "600 K": [-511, -315, -138, null], "900 K": [-566, -369, -183, null]}, "seebeck_coefficient_with_scattering_by_density_of_states_microvolt_per_K": {"300 K": [-369, -183, -49, null], "600 K": [-459, -265, -95, null], "900 K": [-511, -315, -134, null]}, "seebeck_coefficient_by_axis_microvolt_per_K": {"a": {"300 K": [-420, -229, -78, null], "600 K": [-514, -318, -142, null], "900 K": [-570, -373, -188, null]}, "c": {"300 K": [-416, -224, -70, null], "600 K": [-498, -302, -119, null], "900 K": [-539, -341, -148, null]}}, "conductivity_over_relaxation_time_1e18_per_ohm_m_s": {"300 K": [0.053, 0.53, 5.1, null], "600 K": [0.051, 0.51, 5.0, null], "900 K": [0.049, 0.49, 4.8, null]}, "conductivity_over_relaxation_time_by_axis_1e18_per_ohm_m_s": {"a": {"300 K": [0.065, 0.65, 6.4, null], "600 K": [0.064, 0.64, 6.3, null], "900 K": [0.063, 0.63, 6.2, null]}, "c": {"300 K": [0.028, 0.27, 2.5, null], "600 K": [0.025, 0.25, 2.3, null], "900 K": [0.022, 0.22, 2.0, null]}}, "fermi_level_above_the_conduction_band_bottom_eV": {"300 K": [-0.06, 0.01, 0.13, null], "600 K": [-0.18, -0.05, 0.11, null], "900 K": [-0.31, -0.13, 0.08, null]}, "conductivity_mass_in_electron_masses": {"300 K": [0.53, 0.53, 0.55, null], "600 K": [0.55, 0.55, 0.57, null], "900 K": [0.57, 0.57, 0.59, null]}, "seebeck_mass_in_electron_masses": {"300 K": [0.56, 0.56, 0.58, null], "600 K": [0.57, 0.57, 0.58, null], "900 K": [0.58, 0.58, 0.59, null]}, "highest_power_factor_over_relaxation_time_1e10_W_per_m_K2_s": {"300 K": 3.4, "600 K": 9.5, "900 K": 17}, "doping_at_that_power_factor_per_cm3": {"300 K": 4e+19, "600 K": 1e+20, "900 K": 2e+20}, "seebeck_coefficient_at_that_power_factor_microvolt_per_K": {"300 K": -130, "600 K": -131, "900 K": -138}, "gap_of_these_bands_eV": 3.19}, "structure": {"origin_choice": 2, "cell": {"a": 3.935, "c": 7.799}, "sites": [["Ba", "2c", 0.25, 0.25, 0.3227], ["Mg", "2c", 0.25, 0.25, 0.921], ["O", "2a", 0.75, 0.25, 0], ["O", "2c", 0.25, 0.25, 0.6609]], "relaxed_in": "r²SCAN", "starting_structure": "a calculated one from the Alexandria database"}, "ground_state": {"method": "r²SCAN", "program": "dft", "energy_above_hull_meV_per_atom": 35, "magnetic_order": "none"}, "notes_on_the_results": {"notes": ["The bands have a gap of 3.19 eV, against a gap of 3.19 eV without spin–orbit coupling.", "Within 0.3 eV of their bottom, the conduction bands have minima at Γ (one valley).", "A null Seebeck coefficient at one doping is where the Fermi level would lie over 0.5 eV beyond the gap, which wasn't calculated."], "on_the_method": {"known_error": "In our only tests with gaps over 1 eV in r²SCAN, on three oxides and TiCoSb, whose gaps reach 2.2 eV, it fell short of all 14 measured coefficients, typically by a third."}}, "run_times": {"this_property": ["r²SCAN+SOC single point with band energies, 3 runs (8 atoms, 64 k-points): from 8 s (bands at 40 k-points) to 18 s (bands at 150 k-points) on 16 vCPUs (AMD EPYC), summing to 38 s.", "BoltzTraP2, band interpolation and Boltzmann transport (8 atoms, 10 bands, 266 irreducible k-points): 6 s on 4 vCPUs (AMD EPYC).", "BoltzTraP2, band interpolation and search for valleys (8 atoms, 10 bands, 266 irreducible k-points): 3 s on 4 vCPUs (AMD EPYC).", "Together these used 11 vCPU-minutes."]}}